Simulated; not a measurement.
{"formula": "CsBiFeCl6", "space_group": "C2", "property": "effective masses", "method": {"name": "r²SCAN+U+rVV10 without spin–orbit coupling or phonons, as the bare bands' conductivity masses, averaged over each edge's carriers at 300 K", "program": "The DFT code and BoltzTraP2 26.3.1"}, "notes": ["A carrier's mass is the harmonic mean over directions.", "The distance to the next band is the least at one k-point, among the states within 0.1 eV of the edge.", "A density-of-states mass is that of one band with both spins which would hold as many carriers.", "Spin–orbit coupling on its heavy atoms can change the masses markedly.", "The moments are held in their order, which a real crystal may have lost at 300 K. Another order, even of nearly the same energy, can halve or double a heavy mass.", "Values are capped at 50 mₑ. A heavier mass is only rough, and the interpolation's noise can make it far too light.", "These masses can depend strongly on the U, and with the same U two codes differed by a quarter in one of our tests. Real carriers in such a crystal may hop as small polarons, which are left out.", "Coordinates of k are in the reciprocal axes of the conventional cell.", "The remaining notes are on the crystal's structure and ground state.", "The crystal's structure is within 0.1 Å of space group P312.", "In our tests on five chlorides and bromides, the gap in r²SCAN with a U was up to 1.5 eV too narrow.", "With spin–orbit coupling a gap in r²SCAN+U+rVV10 is usually too narrow, so it needn't be nearer the real one than the gap without.", "r²SCAN+U+rVV10 can choose the wrong magnetic order, or give one to a crystal that really has none.", "With a U, an order of the d orbitals can distort a crystal far more than it really does."], "caution": "Some of these results are doubtful; see the notes after them.", "values": {"electron_mass_mₑ": 25, "electron_masses_by_direction_mₑ": {"at 3° from the normal to the bc plane": 9.7, "at 3° from c": "over 50", "along b": "over 50"}, "electron_density_of_states_mass_mₑ": 11, "effective_density_of_conduction_states_at_300_K_per_cm3": 9.2e+20, "conduction_bottom_at": "zone-boundary point k = (0.5, 0.5, −0.5)", "distance_to_the_next_conduction_band_of_its_spin_eV": 0.15, "distance_to_the_conduction_bottom_of_the_other_spin_eV": 0.43, "hole_mass_mₑ": 7.8, "hole_masses_by_direction_mₑ": {"at 2° from a": 3.5, "along b": 16, "at 2° from the normal to the ab plane": 25}, "hole_density_of_states_mass_mₑ": 3.9, "effective_density_of_valence_states_at_300_K_per_cm3": 1.9e+20, "valence_top_at": "zone-boundary point k = (0, 0, 0.5)", "distance_to_the_next_valence_band_of_its_spin_eV": 0.86, "distance_to_the_valence_top_of_the_other_spin_eV": 0.85}, "structure": {"cell": {"a": 6.765, "b": 11.741, "c": 7.638, "beta": 90.23}, "sites": [["Cs", "2a", 0, 0, 0], ["Bi", "2b", 0, 0.3325, 0.5], ["Fe", "2b", 0, 0.6673, 0.5], ["Cl", "4c", 0.1296, 0.5136, 0.6931], ["Cl", "4c", 0.1648, 0.8101, 0.6919], ["Cl", "4c", 0.2017, 0.181, 0.6971]], "relaxed_in": "r²SCAN+U+rVV10 (U = 2.5 eV on Fe)", "starting_structure": "a calculated one from the Alexandria database"}, "ground_state": {"method": "r²SCAN+U+rVV10", "program": "dft", "energy_above_hull_meV_per_atom": 46, "magnetic_order": "ferromagnetic", "kind_of_order_is_decided_in_this_method": false}, "notes_on_the_results": {"notes": ["Electrons, whose edge lies at the zone-boundary point k = (0.5, 0.5, −0.5): 9.73 mₑ at 3° from the normal to the bc plane, 66 at 3° from c and 460 along b, with a harmonic mean of 25.0. Their density-of-states mass, that of one band with both spins which would hold as many carriers as all their valleys do, is 11.0 mₑ. At the edge's own wavevector, the next band of its spin lies 0.31 eV higher. Among the states within 0.1 eV of the edge, that vertical distance falls to about 0.15 eV. The other spin's edge lies about 0.43 eV higher.", "The remaining notes are on the crystal's structure and ground state.", "The crystal's relaxation began in space group P312 with 9 atoms in the primitive cell, and didn't keep that symmetry.", "The magnetic order is undecided, since the lowest states are too close to rank with confidence."], "on_the_method": {"known_error": "We have no test on magnets or on bands as narrow as its electrons' and holes', whose masses depend strongly on the functional and the U, and whose real carriers often hop as small polarons."}}, "run_times": {"this_property": ["r²SCAN+U+rVV10 single point with band energies, 5 runs (9 atoms, 144 k-points, spin-polarised): from 22 s (bands at 55 k-points) to 2.1 min (bands at 320 k-points) on 16 vCPUs (Intel Xeon), summing to 5.0 min.", "BoltzTraP2, band interpolation and Boltzmann transport (9 atoms, 5 bands, 108 irreducible k-points): 3 s on 4 vCPUs (AMD EPYC).", "Together these used 80 vCPU-minutes."]}}